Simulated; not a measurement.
{"formula": "RbNp(PO4)2", "space_group": "C2/m", "property": "effective masses", "method": {"name": "r²SCAN without spin–orbit coupling or phonons, as the bare bands' conductivity masses, averaged over each edge's carriers at 300 K", "program": "The DFT code and BoltzTraP2 26.3.1"}, "notes": ["A carrier's mass is the harmonic mean over directions.", "The distance to the next band is the least at one k-point, among the states within 0.1 eV of the edge.", "A density-of-states mass is that of one band with both spins which would hold as many carriers.", "The moments are held in their order, which a real crystal may have lost at 300 K. Another order, even of nearly the same energy, can halve or double a heavy mass.", "Values are capped at 50 mₑ. A heavier mass is only rough, and the interpolation's noise can make it far too light.", "In reality an actinide's 5f bands are much changed by spin–orbit coupling and by correlation, which are left out, so the figures for any edge that is made of them are only a rough guide.", "Coordinates of k are in the reciprocal axes of the conventional cell.", "The remaining notes are on the crystal's structure and ground state.", "A partly filled 5f shell has several states in r²SCAN, and a calculation can end in one that is up to 0.1 eV per atom above the lowest, with another gap and another ranking of the magnetic orders.", "The ground state's moments on neptunium are the spins alone, without the orbital moments that spin–orbit coupling brings. The real moments on neptunium, and their order, may be quite different, or they may vanish.", "r²SCAN puts the filled 5f levels of neptunium too high and the empty ones too low, so the real gap may be much wider than r²SCAN's, as it was by 1.5 to 2 eV in our tests of three dioxides.", "With spin–orbit coupling a gap in r²SCAN is usually too narrow, so it needn't be nearer the real one than the gap without.", "r²SCAN can choose the wrong magnetic order, or give one to a crystal that really has none."], "caution": "Some of these results are doubtful; see the notes after them.", "structure": {"cell": {"a": 8.739, "b": 5.515, "c": 8.507, "beta": 94.61}, "sites": [["Rb", "2a", 0, 0, 0], ["Np", "2c", 0, 0, 0.5], ["P", "4i", 0.3657, 0, 0.7106], ["O", "4i", 0.2331, 0, 0.572], ["O", "4i", 0.309, 0, 0.8696], ["O", "8j", 0.0355, 0.2732, 0.3227]], "relaxed_in": "r²SCAN", "starting_structure": "a calculated one from the Alexandria database"}, "values": {"electron_mass_mₑ": 14, "electron_masses_by_direction_mₑ": {"along b": 5.6, "at 2° from a": 28, "at 2° from the normal to the ab plane": "over 50"}, "electron_density_of_states_mass_mₑ": 7.5, "effective_density_of_conduction_states_at_300_K_per_cm3": 5.1e+20, "conduction_bottom_at": "zone-boundary point k = (1, 0, −0.5)", "distance_to_the_next_conduction_band_of_its_spin_eV": 0.06, "distance_to_the_conduction_bottom_of_the_other_spin_eV": 0.64, "hole_mass_mₑ": 11, "hole_masses_by_direction_mₑ": {"along b": 4.5, "along a": 18, "normal to the ab plane": "over 50"}, "hole_density_of_states_mass_mₑ": 6.8, "effective_density_of_valence_states_at_300_K_per_cm3": 4.4e+20, "valence_top_at": "zone-boundary point k = (1, 0, 0)", "distance_to_the_next_valence_band_of_its_spin_eV": 0.3, "distance_to_the_valence_top_of_the_other_spin_eV": 0.69}, "ground_state": {"method": "r²SCAN", "program": "dft", "energy_above_hull_meV_per_atom": 25, "magnetic_order": "ferromagnetic", "kind_of_order_is_decided_in_this_method": false}, "notes_on_the_results": {"notes": ["The conduction band comes within 0.02 eV of its bottom at the zone-boundary point k = (1, 0, 0) too.", "Electrons, whose edge lies at the zone-boundary point k = (1, 0, −0.5): 5.57 mₑ along b, 28.3 at 2° from a and 860 at 2° from the normal to the ab plane, with a harmonic mean of 13.9. Their band comes within 0.02 eV of that edge at the zone-boundary point k = (1, 0, 0), where the gap counts as direct. Their density-of-states mass, that of one band with both spins which would hold as many carriers as all their valleys do, is 7.47 mₑ. At the edge's own wavevector, the next band of its spin lies 0.11 eV higher. Among the states within 0.1 eV of the edge, that vertical distance falls to about 0.06 eV. The other spin's edge lies about 0.64 eV higher.", "Holes, whose edge lies at the zone-boundary point k = (1, 0, 0): 4.52 mₑ along b, 18.0 along a and 550 normal to the ab plane, with a harmonic mean of 10.8. Their density-of-states mass, that of one band with both spins which would hold as many carriers as all their valleys do, is 6.78 mₑ. At the edge's own wavevector, the next band of its spin lies 0.43 eV lower. Among the states within 0.1 eV of the edge, that vertical distance falls to about 0.30 eV. The other spin's edge lies about 0.69 eV lower.", "The gap of these bands, 1.11 eV, is well under HSE06's, 3.02, so their edges may be other states than the real ones, or have other shapes.", "The remaining notes are on the crystal's structure and ground state.", "The magnetic order is undecided, since the lowest states are too close to rank with confidence."], "on_the_method": {"known_error": "We have no test on magnets or on bands as narrow as its electrons' and holes', whose masses depend strongly on the functional, and whose real carriers often hop as small polarons."}}, "run_times": {"this_property": ["r²SCAN single point with band energies, 5 runs (12 atoms, 196 k-points, spin-polarised): from 28 s (bands at 78 k-points) to 69 s (bands at 320 k-points) on 16 vCPUs, summing to 3.5 min.", "BoltzTraP2, band interpolation and Boltzmann transport (12 atoms, 6 bands, 244 irreducible k-points): 8 s on 4 vCPUs (Intel Xeon).", "Together these used 57 vCPU-minutes."]}}